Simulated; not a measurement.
{"formula": "ScCoNiZn", "space_group": "F-43m", "property": "magnetocrystalline anisotropy and orbital moments", "method": {"name": "r²SCAN with spin–orbit coupling, in the projected form, by second variation, summed by tetrahedra", "program": "dft", "known_error": "On 20 ferromagnetic metals in our tests, given their measured structures and orders, it had the measured easy direction for 16 and the anisotropy constant within a factor of two for 10, but another order can reverse its sign. r²SCAN has no unique form for spins that can tilt. On 60 random magnets with small cells, in the DFT code but with smearing, older PAW data and coarser k-meshes, the spin–orbit part in its multicollinear form, which we trust less, differed from the projected form's by a median of 21%, and had the other sign for 6. In the projected form, second variation came within 10% of self-consistent runs for 56 of the 58 of those that had both."}, "notes": ["The anisotropy is for 0 K, and includes the dipolar energy. We haven't tested the orbital moments against measurements.", "The remaining notes are on the crystal's structure and ground state.", "r²SCAN puts the magnetic metals Cr, Fe and Co too low in energy beside many of their compounds, so one that has been made can seem unstable, most of all where that element is among its competing phases.", "r²SCAN can give a metal moments that are too large, or that the real one lacks, and can choose the wrong order."], "caution": "The crystal's structure or ground state is in some doubt; see the notes after the results.", "values": {"anisotropy_constant_MJ_per_m3": -0.22, "anisotropy_energy_meV_per_magnetic_atom": -0.073, "easy_plane_at_right_angles_to": "c", "direction_is_clear_of_the_k_point_error": true, "orbital_moments_μB": {"spins along c": {"Co": 0.049, "Ni": 0.023}, "spins along a": {"Co": 0.051, "Ni": 0.017}}}, "structure": {"cell": {"a": 5.986}, "sites": [["Sc", "4a", 0, 0, 0], ["Co", "4c", 0.25, 0.25, 0.25], ["Ni", "4d", 0.75, 0.75, 0.75], ["Zn", "4b", 0.5, 0.5, 0.5]], "relaxed_in": "r²SCAN", "starting_structure": "a calculated one from the Open Quantum Materials Database"}, "ground_state": {"method": "r²SCAN", "program": "dft", "energy_above_hull_meV_per_atom": 82, "magnetic_order": "antiferromagnetic"}, "notes_on_the_results": {"notes": ["In the calculated order, spins are opposed in 2/3 of the Co–Co pairs at 4.23 Å and in none at 5.99 Å. The real crystal's pattern can be another.", "Spin–orbit coupling is added to the collinear state by second variation. In r²SCAN the spin moments within atomic spheres are Co ±1.26, Ni ±0.29 μB.", "The spins lie in the plane at right angles to c. Along c they cost 0.073 meV per magnetic atom more, so K = −0.219 MJ/m³, to within about 0.011 from the k-points and how they are summed. The order has less symmetry than the crystal, and this is for the domain whose spins are reversed by the shortest step along [011] and kept by that along [110].", "In meV per magnetic atom, the energy along a less that along c is made of −0.058 from spin–orbit coupling in second variation with smearing, −0.007 from removing the smearing and −0.008 from the dipolar fields between the atoms (without a sample's shape). Half the change in each element's spin–orbit energy is Sc +0.008, Co −0.038, Ni −0.046, Zn +0.019. That splits what two elements cause together equally between them, and would add up to the first part if second order were exact.", "Orbital moments are means over a site's atoms, projected on orthogonalised (Löwdin) atomic orbitals, in second variation, and positive where parallel to the atom's spin.", "The dipolar part is summed over the spin density of the run without spin–orbit coupling. It leaves out each atom's field on itself, taking an atom to be all the points that lie nearest to it. With touching spheres as the atoms, it would be −0.007 meV per magnetic atom, in place of −0.008.", "In its projected form, r²SCAN sees the spin density only along the direction that is being tested, so a tilt of the spins away from that direction has no exchange field.", "The finest k-mesh has 3,456 points. The directions' energies are summed on it by tetrahedra, which have no smearing but converge more slowly with the k-mesh. The density, the spin and orbital moments and the elements' shares have a Gaussian smearing of 0.1 eV. The PAW data and the cutoff, of 561 eV, are the defaults of the DFT code.", "The remaining notes are on the crystal's structure and ground state.", "In its magnetic order, a distortion strains the crystal by up to 1.8%, which is averaged out in the structure that is given."]}, "run_times": {"this_property": ["r²SCAN single point (8 atoms, 432 k-points, spin-polarised): 33 s on 4 vCPUs (Intel Xeon).", "NumPy and SciPy, dipolar sum over the spin density: 4 s on 4 vCPUs (Intel Xeon).", "r²SCAN single point with force-theorem magnetic anisotropy, continued from the converged state (8 atoms, 432 k-points, 3,456-point k-mesh for the non-self-consistent bands, spin-polarised): 4.0 min on 4 vCPUs (Intel Xeon).", "Together these used 19 vCPU-minutes."]}}